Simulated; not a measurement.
{"formula": "Ba2Cu2NiF12", "space_group": "P-1", "property": "magnetic ordering temperature, exchange couplings and magnons", "method": {"name": "r²SCAN+U (U = 3 eV on Cu and 2.4 eV on Ni) fit to collinear orders' energies, with a classical Monte Carlo", "program": "The DFT code and UppASD 6.0.2", "known_error": "On oxides and fluorides with a U it was mostly too low, and came within a quarter of the measured ordering temperature for 7 of 9 in our first test but only 1 of 11 in a second, where it gave 0.1 to 2 times the measured one, and it was far too high for a ferromagnetic iodide."}, "notes": ["These values belong to the calculated collinear order, which may well not be the real one, and another order would have others.", "The couplings are from the energies of collinear orders, with the relaxed crystal held. 27 runs were made, in cells of up to 34 atoms. The k-meshes have 48 to 96 points.", "The Curie–Weiss temperature is much rougher than an ordering temperature, and can have the wrong sign where couplings compete.", "With the same couplings, quantum spins S would have mean-field and Curie–Weiss temperatures (S + 1)/S times as large as these classical ones.", "With a U the couplings and magnons may still be too strong. Classical spins order too low, which can hide that in the temperature.", "The remaining notes are on the crystal's structure and ground state.", "In our tests on five chlorides and bromides, the gap in r²SCAN with a U was up to 1.5 eV too narrow. We have tested no fluoride, whose gap may be several eV too narrow.", "r²SCAN+U can choose the wrong magnetic order, or give one to a crystal that really has none.", "Where Cu is beyond divalent, the gap and the moments can be false: r²SCAN with a U gave both to LaCuO₃, whose films are paramagnetic metals (Wang et al., arXiv:2504.07369, 2025)."], "caution": "Some of these results are doubtful; see the notes after them.", "values": {"curie_temperature_K": null}, "structure": {"cell": {"a": 5.252, "b": 6.838, "c": 7.455, "alpha": 63.49, "beta": 70.82, "gamma": 73.84}, "sites": [["Ba", "2i", 0.206, 0.295, 0.2512], ["Cu", "2i", 0.438, 0.7214, 0.3415], ["Ni", "1a", 0, 0, 0], ["F", "2i", 0.0541, 0.7104, -0.0006], ["F", "2i", 0.1102, 0.8829, 0.2662], ["F", "2i", 0.2537, 0.4664, 0.5416], ["F", "2i", 0.3271, 0.8397, 0.5428], ["F", "2i", 0.38, 0.0358, 0.8365], ["F", "2i", 0.474, 0.4041, 0.851]], "relaxed_in": "r²SCAN+U (U = 3 eV on Cu and 2.4 eV on Ni)", "starting_structure": "a guess, made by putting other elements into another crystal's structure, and relaxing or resizing it with learned potentials"}, "ground_state": {"method": "r²SCAN+U", "program": "dft", "energy_above_hull_meV_per_atom": 0, "magnetic_order": "ferrimagnetic", "kind_of_order_is_decided_in_this_method": false}, "notes_on_the_results": {"notes": ["Without a U, this fit gave KCuF₃ five times its measured temperature, so with spins on Cu none of the figures below is given as a value.", "They are fitted to E = −Σ J e·e over pairs of unit vectors, so a positive J favours parallel spins. There are 8 couplings, out to 5.6 Å, which take in those of longer bonds. Of the couplings, 2 are too small to tell from none, and taken as none. The fit misses the energies by 0.32 meV per spin, where those energies span 67 meV per spin. The spins are Cu 2.0 and Ni 2.0 μB, by the orders' net moments.", "The chief couplings in meV, each with the first atom's number of such neighbours and how their spins lie: Cu–Cu +3.3 (1 at 2.95 Å, parallel), +1.6 (1 at 4.77 Å, parallel), +0.5 (2 at 5.25 Å, parallel); Cu–Ni −19.0 (1 at 3.53 Å, opposed), −29.2 (1 at 3.56 Å, opposed); Ni–Ni −1.1 (2 at 5.25 Å, parallel).", "All of one atom's couplings add up to: Cu +54.1, Ni +94.0 meV. In such a sum each counts as positive where it favours this order. In the model, parallel spins lie 64 meV per spin above this order, with the structure held.", "In the model this order is stable against every small turn, so no spiral, canting or other order lies lower.", "In a classical Monte Carlo (UppASD) it orders at 60 K, against 271 K in mean field. In one direction its order has next to no stiffness, since its layers or chains are hardly coupled or since couplings cancel, and a lone layer or chain of such spins never quite orders. So the Monte Carlo's figure is only an estimate: the temperature at which the order spreads across the finite sample that was simulated, or across one of its layers. Whether and where the real crystal orders would depend on its anisotropy and on quantum fluctuations, which are left out. The Curie–Weiss temperature is −236 K. In a ferrimagnet the Curie–Weiss temperature describes only the susceptibility far above the transition, and says little about the transition itself.", "Magnons, by UppASD's linear spin-wave theory without anisotropy: their band is 90 meV wide, and some spins twist almost freely, at least in one direction, so no stiffness is given for the long waves.", "The remaining notes are on the crystal's structure and ground state.", "The magnetic order is undecided, since the lowest states are too close to rank with confidence.", "The gap depends on the order: in r²SCAN+U and on the same k-points, another state, with opposed spins and no net moment, has a gap that is 0.09 eV wider."]}, "run_times": {"this_property": ["r²SCAN+U single point, 27 runs (spin-polarised): from 19 s (17 atoms, 96 k-points) to 66 s (34 atoms, 60 k-points) on 16 vCPUs (AMD EPYC), summing to 17 min.", "UppASD, classical Heisenberg Monte Carlo temperature scan with the model's ground state and spin waves (3 spins and 9 couplings per cell, supercells of some thousands of spins): 50 s on 16 vCPUs (AMD EPYC).", "Together these used 4.7 vCPU-hours."]}}